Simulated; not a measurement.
{"formula": "Cu2ZnGeTe3S", "space_group": "Cm", "property": "point defect", "of": {"defect": "Al on Ge's site"}, "method": {"name": "r²SCAN+rVV10 supercell at one k-point, searched from several starting structures in PBEsol, corrected for its size, and set against HSE06's band edges", "program": "VASP 6.6.1, with our DFT code for the band edges and the permittivity, and pydefect 0.10.1 for the correction", "known_error": "Twenty-four acceptors' levels were 0.26 eV from measured ones on average, and mostly too deep; formation energies were 0.5 eV off for Schottky and Frenkel pairs, nearly all in halides, and a like calculation of neutral oxygen vacancies was 0.8 eV off; those tests had no host whose gap r²SCAN closes."}, "notes": ["Charges from +1 to −1 were calculated, in a supercell of 48 atoms whose images lie 10.9 Å apart. There, at one mean-value k-point, away from Γ, VASP relaxed ten defect structures with PBEsol, and then, with r²SCAN+rVV10, the best at each charge that the defect held. A relaxation stops, often at its first step in the second functional, once it is predicted to gain under 4 meV more in the first or 8 meV in the second, and that gain is counted. One that runs out of steps may have up to 50 meV left. The size correction (after Kumagai and Oba) uses a static permittivity of 10.8 to 11.8 by axis, from our DFT code's perturbation theory with r²SCAN. That functional gives this crystal next to no gap, so the permittivity is a rough one, from a coarse k-mesh that avoids the points of high symmetry, and with the response to a field in HSE06.", "The remaining notes are on the crystal's structure and ground state.", "r²SCAN+rVV10 puts Cu's and Ag's filled d levels too high, so such a compound's gap is typically 0.6 to 1.1 eV too narrow, and can close."], "caution": "Some of these results are doubtful; see the notes after them.", "structure": {"cell": {"a": 8.185, "b": 8.263, "c": 7.051, "beta": 124.96}, "sites": [["Cu", "4b", 0, 0.2235, 0], ["Zn", "2a", 0.4655, 0, 0.4591], ["Ge", "2a", 0.0059, 0, 0.4673], ["Te", "2a", 0.613, 0, 0.2034], ["Te", "4b", 0.1221, 0.2503, 0.7407], ["S", "2a", 0.112, 0, 0.2246]], "relaxed_in": "r²SCAN+rVV10", "starting_structure": "a calculated one from the Open Quantum Materials Database"}, "values": {"host_band_gap_eV": 0.49, "stable_charges": [0, -1], "transition_levels": [{"charges": "0/-1", "above_valence_band_eV": 0.05, "below_conduction_band_eV": 0.44, "kind": "shallow acceptor"}], "formation_energy_with_fermi_level_at_valence_band_top_eV": {"0": 0.66, "-1": 0.71}, "formation_energy_with_fermi_level_in_mid_gap_eV": 0.46, "growth_for_these_energies": {"favours_the_defect": "most", "chemical_potentials_from_elements_at_0_K_eV": {"Al": -1.77, "Ge": 0.0}, "in_equilibrium_with": ["the phases into which the crystal would decompose, in its place", "elemental Ge", "solid GeTe from Alexandria", "solid ZnS from the Materials Project", "solid ZnTe from the Materials Project", "solid ZnAl₂S₄ from the Materials Project"]}}, "ground_state": {"method": "r²SCAN+rVV10", "program": "our DFT code", "energy_above_hull_meV_per_atom": 61, "magnetic_order": "none"}, "notes_on_the_results": {"notes": ["Aligned by the mean electrostatic potential, HSE06's valence-band top lies 0.41 eV below r²SCAN+rVV10's, and its conduction-band bottom 0.11 eV above r²SCAN+rVV10's, whose bands overlap by 0.03 eV with the supercell's settings. Since its bands meet or nearly do, r²SCAN+rVV10's edges needn't be the same states as HSE06's, so whatever rests on them is rough. Spin–orbit coupling is left out, and may narrow that gap by up to a few tenths of an eV. Unless it is said below, a deep level stays put while those edges move, so its depth changes by that edge's shift.", "The level (0/−1) is shallow: no deeper state of its hole was found by a search that began in PBEsol, and a hydrogen-like model with a calculated band mass of 0.44 free-electron masses binds it by roughly 0.046 eV.", "At a charge of −1, it has 1 S at 2.27 Å and 3 Te at 2.59 to 2.63 Å, where Ge had 1 S at 2.32 Å and 3 Te at 2.61 to 2.64 Å.", "These energies put the crystal 61 meV per atom above its competing phases of other formulas, so it is taken as level with them, which narrows the chemical potentials' range or fixes them.", "With the Fermi level at the valence-band top, the formation energy is 6.66 eV at a charge of +1. By these runs that charge is never stable, and in a larger cell the defect may not keep it.", "No growth is in equilibrium with so unstable a crystal. Its own atoms' chemical potentials are on average 0.06 eV higher than those that are used, and one element's may be many times that, which would shift the formation energies, but not the levels.", "With so narrow a gap in r²SCAN the bands are far from parabolic, so the band mass is rough, and so is a shallow level's depth. Only the nearest neighbours are listed, so longer bonds may be left out."]}, "run_times": {"this_property": ["Our DFT code, r²SCAN single point, 2 runs (8 atoms): 25 s (60 k-points) and 35 s (200 k-points) on 4 vCPUs (Intel Xeon).", "Our DFT code, r²SCAN single point with band energies, 4 runs (8 atoms): from 14 s (100 k-points, bands at 4 k-points) to 1.8 min (128 k-points, bands at 1,053 k-points) on 4 vCPUs (Intel Xeon), summing to 3.5 min.", "Our DFT code, HSE06 single point with band energies, 2 runs (8 atoms, 75 k-points): 76 s (bands at 5 k-points) and 1.9 min (bands at 3 k-points) on 16 vCPUs (AMD EPYC).", "Our DFT code, HSE06 single point (8 atoms, 75 k-points): 72 s on 16 vCPUs (AMD EPYC).", "Our DFT code, r²SCAN DFPT permittivity and Born charges with their ground state, stopped by an error (8 atoms, 45 k-points): 2.6 min on 16 vCPUs (AMD EPYC).", "Our DFT code, HSE06 DFPT permittivity and Born charges with their ground state (8 atoms, 45 k-points): 14 min on 16 vCPUs (AMD EPYC).", "Our DFT code, r²SCAN DFPT Γ-point phonons with their ground state (8 atoms, 45 k-points): 30 min on 4 vCPUs (AMD EPYC 9R45).", "pydefect, finite-size charge corrections, 9 runs: 2 s each on 4 vCPUs (AMD EPYC), summing to 18 s.", "Its runs, timed or not, include those on the perfect crystal, and any on an element, but not those behind its hull of competing phases."]}}